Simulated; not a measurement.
{"formula": "CaCu2GeS4", "space_group": "I-42m", "property": "Raman spectrum", "method": {"name": "harmonic modes at Γ, from force constants, Born charges and Raman tensors by perturbation theory in r²SCAN, with Placzek's formula for a powder's areas at 532 nm and 300 K, off resonance", "program": "The DFT code, with our own scripts for the modes, their symmetries and their areas", "known_error": "In our tests on 40 insulators, half of 110 measured Raman lines were met within 1.4%, and nine in ten within 7%; the line of largest area was the one that is measured strongest in 8 of 10 crystals (whose spectra we took from memory), and no efficiency was set against a measured one."}, "notes": ["Strongest means of largest area. Widths aren't calculated, and a narrow line may stand taller.", "Only a few kinds of bond are examined in naming a mode's motion, so it may also stretch others.", "Copper's filled 3d levels lie too high in r²SCAN, which often makes the gap far too narrow, so the electrons' response may be several times too large.", "Stability away from Γ wasn't calculated.", "The remaining notes are on the crystal's structure and ground state.", "r²SCAN puts Cu's and Ag's filled d levels too high, so such a compound's gap is typically 0.6 to 1.1 eV too narrow, and can close."], "caution": "Some of these results are doubtful; see the notes after them.", "values": {"lines_allowed_by_symmetry": 14, "strongest_line_cm-1": 363, "strongest_line_percent_of_area": 47, "strongest_line_efficiency_1e-9_per_cm_per_sr": 5900, "total_efficiency_1e-9_per_cm_per_sr": 12000, "lines": [{"frequency_cm-1": 65, "symmetry": "E", "area_percent_of_strongest": 5, "kinetic_energy_and_motion": "Cu 38%, S 33%, Ca 26%"}, {"frequency_cm-1": 72, "symmetry": "B1", "area_percent_of_strongest": "<1", "kinetic_energy_and_motion": "Cu 98%"}, {"frequency_cm-1": 90, "symmetry": "B2", "area_percent_of_strongest": "<1", "kinetic_energy_and_motion": "Ca 70%"}, {"frequency_cm-1": 102, "symmetry": "E", "area_percent_of_strongest": 2, "kinetic_energy_and_motion": "Cu 79%"}, {"frequency_cm-1": 136, "symmetry": "B2", "area_percent_of_strongest": 1, "kinetic_energy_and_motion": "Cu 52%, Ge 25%, S 21%"}, {"frequency_cm-1": 173, "symmetry": "E", "area_percent_of_strongest": 3, "kinetic_energy_and_motion": "Cu 31%, Ge 28%, S 24%"}, {"frequency_cm-1": 241, "symmetry": "A1", "area_percent_of_strongest": 17, "kinetic_energy_and_motion": "S 100%"}, {"frequency_cm-1": 244, "symmetry": "E", "area_percent_of_strongest": 45, "kinetic_energy_and_motion": "S 72%; stretches Cu–S"}, {"frequency_cm-1": 256, "symmetry": "E", "area_percent_of_strongest": 11, "kinetic_energy_and_motion": "S 54%, Ca 37%"}, {"frequency_cm-1": 263, "symmetry": "B1", "area_percent_of_strongest": 16, "kinetic_energy_and_motion": "S 98%; stretches Cu–S"}, {"frequency_cm-1": 265, "symmetry": "B2", "area_percent_of_strongest": 3, "kinetic_energy_and_motion": "S 59%, Ge 26%, Ca 15%"}, {"frequency_cm-1": 363, "symmetry": "A1", "area_percent_of_strongest": 100, "kinetic_energy_and_motion": "S 100%; stretches Ge–S"}, {"frequency_cm-1": 392, "symmetry": "E", "area_percent_of_strongest": 6, "kinetic_energy_and_motion": "S 75%, Ge 25%; stretches Ge–S"}, {"frequency_cm-1": 393, "symmetry": "B2", "area_percent_of_strongest": 1, "kinetic_energy_and_motion": "S 75%, Ge 23%; stretches Ge–S"}], "optical_modes_by_where_symmetry_allows_them": {"Raman": "2A1 + 2B1", "Raman and infrared": "4B2 + 6E", "neither Raman nor infrared": "A2"}, "mean_electronic_permittivity": 6.71}, "structure": {"cell": {"a": 5.884, "c": 9.432}, "sites": [["Ca", "2a", 0, 0, 0], ["Cu", "4d", 0, 0.5, 0.25], ["Ge", "2b", 0, 0, 0.5], ["S", "8i", 0.2134, 0.2134, 0.3579]], "relaxed_in": "r²SCAN", "starting_structure": "a calculated one from the Alexandria database"}, "ground_state": {"method": "r²SCAN", "program": "dft", "energy_above_hull_meV_per_atom": 65, "magnetic_order": "none"}, "notes_on_the_results": {"notes": ["In the vibration at 363 cm⁻¹, with the largest move of an atom taken as 0.1 Å, the first-order changes of length include +0.10 Å for Ge–S (2.22 Å long), −0.04 Å for Cu–S (2.34 Å long) and −0.04 Å for Ca–S (2.74 Å long).", "With a least direct gap of only 1.68 eV in r²SCAN, the Raman strengths are rough, and in our test a gap of 1.2 eV gave ZnO the wrong strongest line. They grow fast as a gap narrows, so any error in the gap shows in them, and a laser of 2.33 eV that is near the real gap, or above it, gives other strengths, by resonance.", "Polar modes are given at their transverse frequencies, with only the Raman area that is scattered within about 15 cm⁻¹ of those. Their longitudinal and oblique waves scatter at other frequencies, up to 411 cm⁻¹, and are left out of the lines, the total and the shares."]}, "run_times": {"this_property": ["r²SCAN DFPT Γ-point phonons, permittivity and Born charges with their ground state (8 atoms, 5×5×5 k-mesh, further k-points of its own for the field's response): 14 s on 16 vCPUs (AMD EPYC).", "r²SCAN DFPT Raman tensors and χ⁽²⁾ with their ground state (8 atoms, 4×4×4 k-mesh, 7×7×7 k-mesh for the density and further k-points of its own for the field's response): 2.3 min on 16 vCPUs (Intel Xeon).", "Together these used 40 vCPU-minutes."]}}